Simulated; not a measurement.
{"formula": "TaSbF10", "space_group": "P-1", "property": "Seebeck coefficient against doping and temperature", "of": {"carriers": "electrons"}, "method": {"name": "Boltzmann equation at a constant relaxation time, on r²SCAN's bands with spin–orbit coupling and without rVV10", "program": "The DFT code and BoltzTraP2 26.3.1", "known_error": "In our only tests with gaps over 1 eV in r²SCAN, on three oxides and TiCoSb, whose gaps reach 2.2 eV, it fell short of all 14 measured coefficients, typically by a third. Our checks add no k-points between the lines that a note describes, so a value can occasionally be off by several times what they show, above all where many bands cross near an edge, as in a supercell."}, "notes": ["Each mass is that of one parabolic band with as many electrons and the same conductivity or Seebeck coefficient.", "The values without an axis are for grains of all orientations side by side. In so low a symmetry the axes are the conductivity's principal ones, which are found anew at each doping and temperature.", "While one sign of carrier conducts, the coefficient depends on how the relaxation time changes with energy, and not on its length. The second set of values has scattering in proportion to the density of states, which in doped crystals missed measurements by more, nearly always falling short, and sometimes had the wrong sign.", "The highest power factor is sought among the dopings of 10¹⁷ to 10²¹ per cm³ that give the coefficient the carriers' own sign, and leave the Fermi level within 0.5 eV of the gap.", "Doping only moves the Fermi level in the static crystal's bands, which is crude at 10²¹ per cm³. Phonon drag and polarons are left out, and whether the crystal can be so doped or so heated isn't calculated.", "The remaining notes are on the crystal's structure and ground state.", "The gap of a halide in r²SCAN+rVV10 is typically 25 to 35% too narrow, by our tests."], "caution": "The crystal's structure or ground state is in some doubt; see the notes after the results.", "values": {"net_doping_per_cm3": [1e+18, 1e+19, 1e+20, 1e+21], "seebeck_coefficient_microvolt_per_K": {"300 K": [-534, -338, -156, -32], "600 K": [-624, -427, -234, -71], "900 K": [-678, -479, -284, -105]}, "seebeck_coefficient_with_scattering_by_density_of_states_microvolt_per_K": {"300 K": [-480, -284, -106, 15], "600 K": [-564, -366, -173, -6], "900 K": [-617, -418, -222, -39]}, "seebeck_coefficient_by_axis_microvolt_per_K": {"best conducting": {"300 K": [-538, -341, -160, -52], "600 K": [-640, -442, -251, -100], "900 K": [-702, -504, -309, -135]}, "second": {"300 K": [-533, -337, -154, -15], "600 K": [-614, -416, -222, -39], "900 K": [-657, -459, -261, -69]}, "third": {"300 K": [-530, -333, -150, -11], "600 K": [-610, -412, -217, -35], "900 K": [-652, -454, -257, -63]}}, "conductivity_over_relaxation_time_1e18_per_ohm_m_s": {"300 K": [0.019, 0.19, 1.7, 10], "600 K": [0.014, 0.14, 1.4, 8.6], "900 K": [0.01, 0.1, 0.98, 6.8]}, "conductivity_over_relaxation_time_by_axis_1e18_per_ohm_m_s": {"best conducting": {"300 K": [0.023, 0.23, 2.2, 15], "600 K": [0.019, 0.19, 1.8, 14], "900 K": [0.015, 0.15, 1.4, 11]}, "second": {"300 K": [0.018, 0.18, 1.7, 9.3], "600 K": [0.014, 0.14, 1.3, 7.1], "900 K": [0.0092, 0.092, 0.87, 5.2]}, "third": {"300 K": [0.015, 0.15, 1.3, 6.5], "600 K": [0.011, 0.11, 0.98, 5.1], "900 K": [0.0069, 0.069, 0.64, 3.7]}}, "fermi_level_above_the_conduction_band_bottom_eV": {"300 K": [-0.1, -0.04, 0.04, 0.2], "600 K": [-0.26, -0.14, -0.01, 0.17], "900 K": [-0.45, -0.27, -0.08, 0.14]}, "conductivity_mass_in_electron_masses": {"300 K": [1.5, 1.5, 1.6, 2.7], "600 K": [1.9, 2.0, 2.1, 3.3], "900 K": [2.7, 2.7, 2.9, 4.2]}, "seebeck_mass_in_electron_masses": {"300 K": [1.4, 1.4, 1.4, 1.1], "600 K": [1.4, 1.4, 1.4, 1.2], "900 K": [1.4, 1.4, 1.4, 1.3]}, "highest_power_factor_over_relaxation_time_1e10_W_per_m_K2_s": {"300 K": 4.3, "600 K": 8.3, "900 K": 10}, "doping_at_that_power_factor_per_cm3": {"300 K": 1e+20, "600 K": 2e+20, "900 K": 3e+20}, "seebeck_coefficient_at_that_power_factor_microvolt_per_K": {"300 K": -145, "600 K": -171, "900 K": -184}, "gap_of_these_bands_eV": 5.94}, "structure": {"cell": {"a": 5.563, "b": 7.283, "c": 9.018, "alpha": 86.27, "beta": 72.08, "gamma": 79.37}, "sites": [["Ta", "2i", 0.1703, 0.3708, 0.2168], ["Sb", "2i", 0.4792, 0.2258, 0.6756], ["F", "2i", 0.0158, 0.7821, 0.8334], ["F", "2i", 0.0785, 0.3318, 0.4304], ["F", "2i", 0.2181, 0.5311, 0.0445], ["F", "2i", 0.1726, 0.4281, 0.7135], ["F", "2i", 0.2182, 0.9443, 0.3483], ["F", "2i", 0.283, 0.0619, 0.6421], ["F", "2i", 0.3485, 0.5751, 0.2842], ["F", "2i", 0.3743, 0.1916, 0.8914], ["F", "2i", 0.4326, 0.6917, 0.5305], ["F", "2i", 0.4838, 0.2207, 0.166]], "relaxed_in": "r²SCAN+rVV10", "starting_structure": "a guess, made by putting other elements into another crystal's structure, and relaxing or resizing it with learned potentials"}, "ground_state": {"method": "r²SCAN+rVV10", "program": "dft", "energy_above_hull_meV_per_atom": 2, "magnetic_order": "none"}, "notes_on_the_results": {"notes": ["The bands have a gap of 5.94 eV, against a gap of 5.94 eV without spin–orbit coupling.", "Within 0.3 eV of their bottom, the conduction bands have minima at Γ (one valley).", "The sums count the calculated bands' states within 1.2 eV of the band edges, with BoltzTraP2's limit on the Fermi function's argument (fd._FD_XMAX) set to 60. For the second set, our script finds the mean squared velocity at each energy in bins of 0.005 meV, on up to eight randomly shifted k-meshes.", "BoltzTraP2 interpolated the bands from 738 k-points that symmetry leaves distinct, and misses further points near the edges by about 1 meV. The crystal's lattice planes lie up to 8.6 Å apart, so each k-point near a band edge was put on a line of 16 across the zone, at right angles to those planes. As a check, the sums were repeated with lines of half as many, and with a Fourier series that is smoother from one line to the next, each time with other random shifts. That changes the given tables of Seebeck coefficients and conductivities by 1% or less, with a coefficient's size taken as at least 86 μV/K and at most 500.", "The remaining notes are on the crystal's structure and ground state.", "The crystal's relaxation moved far from the starting structure."]}, "run_times": {"this_property": ["r²SCAN single point (24 atoms, 32 k-points): 22 s on 4 vCPUs (AMD EPYC).", "r²SCAN single point (24 atoms, 120 k-points): 14 s on 16 vCPUs (AMD EPYC).", "r²SCAN single point with band energies, 2 runs (24 atoms, 32 k-points): 9 s (bands at 14 k-points) and 21 s (bands at 130 k-points) on 16 vCPUs (AMD EPYC).", "r²SCAN+SOC single point with band energies, 2 runs (24 atoms, 32 k-points): 69 s (bands at 64 k-points) and 93 s (bands at 62 k-points) on 16 vCPUs (Intel Xeon).", "r²SCAN+SOC single point with band energies, 4 runs (24 atoms, 32 k-points): from 93 s to 2.2 min (both of those: bands at 162 k-points) on 16 vCPUs (Intel Xeon), summing to 7.7 min.", "BoltzTraP2, band interpolation and Boltzmann transport, 3 runs (24 atoms, 32 bands): from 24 s (370 irreducible k-points) to 51 s (738 irreducible k-points) on 4 vCPUs (AMD EPYC), summing to 2.0 min.", "BoltzTraP2, band interpolation and search for valleys (24 atoms, 32 bands, 94 irreducible k-points): 2 s on 4 vCPUs (AMD EPYC).", "Together these used 3.1 vCPU-hours."]}}